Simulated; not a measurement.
{"property": "core-level binding energies and their shifts (XPS)", "surface": "bare Ru(0001)", "species": "What this step leaves on the surface.", "step": "Dissociative adsorption, on bare Ru(0001): W(CO)₆ dissociates at its bond to CO", "equation": "W(CO)₆ → W(CO)₅* + CO*", "notation": "A star marks what is bound to the surface. CO is carbonyl.", "molecules": ["W(CO)₆, hexacarbonyltungsten"], "structure_from": "r²SCAN+rVV10 in our DFT code relaxed it, after a search with a learned potential. In that functional the step's energy is -4.51 eV, where a negative one is downhill. That doesn't show that the step occurs, and the product may have lower forms.", "series": ["Core levels after a step on several surfaces: W(CO)₆ dissociates at its bond to CO, changing the surface", "Core levels after a step on bare Ru(0001): M(CO)₆ dissociates at its bond to CO, changing the central atom M", "Core levels after a step on bare Ru(0001): WL₆ dissociates at its bond to L, changing the ligand L", "Core levels after a step on bare Ru(0001): W(CO)₆ loses one CO after another, the first as it arrives from the gas, changing the number of ligands already lost"], "slab": "The slab was cut from the bulk crystal, with 4 atomic layers. The lowest 2 are held at the bulk's places. Here its cell has 64 Ru, W, 6 C and 6 O in all, on 1.01 nm², which makes 0.99 of the added species per nm².", "definition": "A binding energy is the energy that takes one electron out of that atom's core shell, with the other electrons relaxed and the nuclei held, as in the main line of an X-ray photoelectron spectrum (XPS). It counts from the Fermi level. For a shift from a gas, the clean face's work function is added. A shift is this line less the other, so that a positive one is a higher binding energy. Its initial-state part is the change in the depth of the shell's Kohn–Sham level without a hole, and its final-state part is the rest, which is negative where the hole is better screened. Satellites, multiplets and vibrations are left out.", "method": "Plane-wave PAW DFT in VASP 6.6.1, in r²SCAN, RPBE and PBEsol, all on that one structure, with a cutoff of 450 eV, real-space projectors, Gaussian smearing of 0.15 eV, a shifted 3×3 mesh, and the Coulomb kernel cut off across the vacuum. The PAW files are Ru, W_sv_GW, C and O. Each energy is the difference of two self-consistent total energies, with and without the hole (ΔSCF). The hole is spherical and has no spin, and the rest of the core is frozen. The runs have no spin. The electron goes to the Fermi level. Our own classical correction, for a charge and its mirror image with the calculated dipole, takes out the repulsion of the hole's periodic images. Charges are Bader's, from critic2, and count the hole's own. They're only a rough guide to a shift, since a hole makes its atom's basin swell, and the border between two atoms of one element moves easily. So a species' gain of Bader electrons overstates what the hole draws from the slab, most of all where its atom is bonded to the surface. A bond here is a distance within about 0.4 Å of the sum of two covalent radii.", "scale": "The calculation gives only differences, so each functional is made to match one measured line of each element, which no shift depends on: W 4f7/2 at 31.4 eV from the Fermi level in tungsten (as given by the X-Ray Data Booklet); O 1s at 539.9 eV in H2O gas (as given by Ozaki et al., 2016); C 1s at 290.84 eV in CH4 gas (as given by Wang and Chong, 2025); Ru 3d5/2 at 280 eV from the Fermi level in ruthenium (as given by the X-Ray Data Booklet).", "known_errors": "Our lab check was on faces of metals, clean and with atoms or small molecules. r²SCAN missed 19 measured shifts of the substrate's own top atoms by 0.07 eV on average, or 20% of their mean size (RPBE by 0.06 eV and PBEsol by 0.06 eV), and by 0.1 at most, and had the right sign in 15 of the 15 of 0.2 eV or more. It missed 34 binding energies by 0.20 eV on average, or 0.05% (RPBE by 0.26 eV and PBEsol by 0.27 eV), and by 0.7 at most. In a change of those from one species or surface to another it missed by 0.29 eV, or 23% of the changes' mean size. That met our own marks. It had no case like this one, with such a species on this sort of substrate, so these values' errors may be larger. A transition metal's own line in a compound is less sure: r²SCAN missed 6 measured shifts of Ti, Cr, Fe and Co between gases by 0.45 eV on average, or 18% (HSE06 by 0.30 eV). The scale of W is set in a metallic crystal, and carries over to other materials less well. On such scales r²SCAN's binding energies of gases were off from measurements by -0.1 to +0.1 eV for Sn, -1.2 to -0.3 eV for Ti, -1.1 to -0.3 eV for Cr, +0.3 to +0.4 eV for Fe and +0.2 to +0.9 eV for Co (at most 0.3%), and no other element was tested. A distance between such a line and another element's has that error too, and shifts between like compounds should be surer. On the molecules by which we chose the PAW files, r²SCAN's shifts differed on average from those of all-electron PySCF, whose whole core relaxes, by 0.07 eV for W (1%; 4 molecules; 0.03 eV in the final-state part alone), 0.03 eV for O (2%; 8 molecules; 0.05 eV in the final-state part alone), 0.05 eV for C (1%; 10 molecules; 0.03 eV in the final-state part alone) and 0.34 eV for Ru (5%; 3 molecules; 0.07 eV in the final-state part alone). In tests on Al, Cu or Ru, a line moved by 0.02 eV on average and 0.07 at most with the holes twice as far apart, at the same coverage (6 holes, in PBEsol); by 0.01 eV on average and 0.02 at most with a finer k-mesh (6 holes, in PBEsol); by 0.04 eV on average and 0.14 at most with a cutoff of 600 eV and exact projectors (6 holes, in r²SCAN). At the top of a tall species the holes' distance moved one by 0.11 eV. No thicker slab of a metal was tested. No shift of a surface species from a free molecule was checked against measurements, and such a one also has the error of the face's vacuum level. The lines are for this coverage, and include the field of the species in the other cells. In three PBEsol tests outside metals, a quarter of the coverage moved a line by 0.14 to 0.37 eV, or 14 to 27% of the species' change to the vacuum level. A line also depends on its structure: bonds 0.02 Å shorter moved one molecule's Hf 4f by 0.22 eV.", "substrate": {"about": "Its own lines are of a hole in a supercell of 96 atoms of the bulk crystal, at the slab's calculated lattice. The scales' crystals have lattices of their own, so even a pure metal's line can differ a little from the one that sets its scale.", "binding_energy_eV": {"Ru 3d5/2": {"r²SCAN": 279.99, "RPBE": 280.0, "PBEsol": 279.99}}, "clean_face's_work_function_eV": {"r²SCAN": 5.05, "RPBE": 4.87, "PBEsol": 5.17}, "work_function_with_the_species_in_r²SCAN_eV": 5.36}, "lines": [{"line": "W 4f7/2", "atom": "W1", "which_is": "W in C5O5W, bonded to 5 C, and to 3 Ru of the surface", "atoms_like_it_with_itself": 1, "bond_lengths_ang": {"C": [2.02, 2.04, 2.06, 2.09, 2.2], "surface Ru": [2.64, 2.65, 3.23]}, "height_over_the_clean_face's_outermost_heavy_atom_ang": 2.2, "binding_energy_eV": {"r²SCAN": 31.14, "RPBE": 31.15, "PBEsol": 31.12}, "in_r²SCAN": {"bader_charge_without_and_with_the_hole_e": [1.43, 1.03], "species'_gain_of_bader_electrons_with_the_hole": 1.05, "correction_for_the_hole's_images_already_included_eV": 0.0}}, {"line": "O 1s", "atom": "O2", "which_is": "O in C5O5W, bonded to C, and to Ru of the surface", "atoms_like_it_with_itself": 2, "bond_lengths_ang": {"C": [1.23], "surface Ru": [2.2]}, "height_over_the_clean_face's_outermost_heavy_atom_ang": 2.2, "binding_energy_eV": {"r²SCAN": 531.09, "RPBE": 531.1, "PBEsol": 531.23}, "in_r²SCAN": {"bader_charge_without_and_with_the_hole_e": [-1.13, -0.76], "species'_gain_of_bader_electrons_with_the_hole": 0.88, "range_of_the_like_atoms'_initial-state_shifts_from_this_one_eV": [0.0, 0.24], "correction_for_the_hole's_images_already_included_eV": 0.0}}, {"line": "C 1s", "atom": "C3", "which_is": "C in C5O5W, bonded to O and W, and to 3 Ru of the surface", "atoms_like_it_with_itself": 1, "bond_lengths_ang": {"O": [1.23], "W": [2.2], "surface Ru": [2.05, 2.3, 2.58]}, "height_over_the_clean_face's_outermost_heavy_atom_ang": 1.7, "binding_energy_eV": {"r²SCAN": 285.33, "RPBE": 285.3, "PBEsol": 285.51}, "in_r²SCAN": {"bader_charge_without_and_with_the_hole_e": [0.45, -0.23], "species'_gain_of_bader_electrons_with_the_hole": 1.09, "correction_for_the_hole's_images_already_included_eV": 0.0}}, {"line": "C 1s", "atom": "C4", "which_is": "C in C5O5W, bonded to O and W, and to 2 Ru of the surface", "atoms_like_it_with_itself": 1, "bond_lengths_ang": {"O": [1.22], "W": [2.09], "surface Ru": [2.17, 2.36]}, "height_over_the_clean_face's_outermost_heavy_atom_ang": 1.8, "binding_energy_eV": {"r²SCAN": 285.41, "RPBE": 285.36, "PBEsol": 285.58}, "in_r²SCAN": {"bader_charge_without_and_with_the_hole_e": [0.45, -0.22], "species'_gain_of_bader_electrons_with_the_hole": 1.07, "correction_for_the_hole's_images_already_included_eV": 0.0}}, {"line": "C 1s", "atom": "C5", "which_is": "C in CO, bonded to O, and to Ru of the surface", "atoms_like_it_with_itself": 1, "bond_lengths_ang": {"O": [1.15], "surface Ru": [1.88]}, "height_over_the_clean_face's_outermost_heavy_atom_ang": 2.0, "binding_energy_eV": {"r²SCAN": 285.57, "RPBE": 285.42, "PBEsol": 285.63}, "in_r²SCAN": {"bader_charge_without_and_with_the_hole_e": [0.91, 0.22], "species'_gain_of_bader_electrons_with_the_hole": 1.11, "correction_for_the_hole's_images_already_included_eV": 0.0}}, {"line": "O 1s", "atom": "O6", "which_is": "O in CO, bonded to C", "atoms_like_it_with_itself": 1, "bond_lengths_ang": {"C": [1.15]}, "height_over_the_clean_face's_outermost_heavy_atom_ang": 3.1, "binding_energy_eV": {"r²SCAN": 531.71, "RPBE": 531.69, "PBEsol": 531.76}, "in_r²SCAN": {"bader_charge_without_and_with_the_hole_e": [-1.14, -0.72], "species'_gain_of_bader_electrons_with_the_hole": 1.01, "correction_for_the_hole's_images_already_included_eV": -0.01}}, {"line": "C 1s", "atom": "C7", "which_is": "C in C5O5W, bonded to O and W", "atoms_like_it_with_itself": 3, "bond_lengths_ang": {"O": [1.14], "W": [2.02]}, "height_over_the_clean_face's_outermost_heavy_atom_ang": 4.0, "binding_energy_eV": {"r²SCAN": 285.89, "RPBE": 285.72, "PBEsol": 285.92}, "in_r²SCAN": {"bader_charge_without_and_with_the_hole_e": [0.9, 0.26], "species'_gain_of_bader_electrons_with_the_hole": 0.92, "range_of_the_like_atoms'_initial-state_shifts_from_this_one_eV": [-0.03, 0.11], "correction_for_the_hole's_images_already_included_eV": -0.01}}, {"line": "O 1s", "atom": "O8", "which_is": "O in C5O5W, bonded to C", "atoms_like_it_with_itself": 3, "bond_lengths_ang": {"C": [1.14]}, "height_over_the_clean_face's_outermost_heavy_atom_ang": 4.9, "doubt": "The hole draws much of an electron from the slab, although it lies over 4 Å above the surface. That state may be weak in a spectrum, whose main line would then lie higher.", "binding_energy_eV": {"r²SCAN": 532.47, "RPBE": 532.41, "PBEsol": 532.49}, "in_r²SCAN": {"bader_charge_without_and_with_the_hole_e": [-1.11, -0.72], "species'_gain_of_bader_electrons_with_the_hole": 0.89, "range_of_the_like_atoms'_initial-state_shifts_from_this_one_eV": [-0.14, 0.03], "correction_for_the_hole's_images_already_included_eV": -0.04}}, {"line": "Ru 3d5/2", "atom": "Ru9", "which_is": "surface Ru bonded to 9 Ru, and to C and W of the species", "atoms_like_it_with_itself": 2, "bond_lengths_ang": {"Ru": "2.54 to 2.82", "species C": [2.58], "species W": [2.65]}, "height_over_the_clean_face's_outermost_heavy_atom_ang": 0.0, "binding_energy_eV": {"r²SCAN": 279.71, "RPBE": 279.72, "PBEsol": 279.73}, "shifts": [{"from": "the substrate's own line", "eV": {"r²SCAN": -0.29, "RPBE": -0.27, "PBEsol": -0.26}, "initial-state_part_in_r²SCAN_eV": -0.25, "final-state_part_in_r²SCAN_eV": -0.04}], "in_r²SCAN": {"bader_charge_without_and_with_the_hole_e": [-0.07, -0.35], "correction_for_the_hole's_images_already_included_eV": 0.0}}, {"line": "Ru 3d5/2", "atom": "Ru10", "which_is": "surface Ru bonded to 9 Ru, and to O and C of the species", "atoms_like_it_with_itself": 2, "bond_lengths_ang": {"Ru": "2.57 to 2.77", "species O": [2.2], "species C": [2.3]}, "height_over_the_clean_face's_outermost_heavy_atom_ang": 0.0, "binding_energy_eV": {"r²SCAN": 279.86, "RPBE": 279.86, "PBEsol": 279.88}, "shifts": [{"from": "the substrate's own line", "eV": {"r²SCAN": -0.14, "RPBE": -0.13, "PBEsol": -0.11}, "initial-state_part_in_r²SCAN_eV": -0.1, "final-state_part_in_r²SCAN_eV": -0.04}], "in_r²SCAN": {"bader_charge_without_and_with_the_hole_e": [0.16, -0.13], "correction_for_the_hole's_images_already_included_eV": 0.0}}, {"line": "Ru 3d5/2", "atom": "Ru11", "which_is": "surface Ru bonded to 9 Ru, and to W of the species", "atoms_like_it_with_itself": 1, "bond_lengths_ang": {"Ru": "2.58 to 2.76", "species W": [3.23]}, "height_over_the_clean_face's_outermost_heavy_atom_ang": 0.0, "binding_energy_eV": {"r²SCAN": 279.66, "RPBE": 279.67, "PBEsol": 279.7}, "shifts": [{"from": "the substrate's own line", "eV": {"r²SCAN": -0.33, "RPBE": -0.32, "PBEsol": -0.3}, "initial-state_part_in_r²SCAN_eV": -0.26, "final-state_part_in_r²SCAN_eV": -0.07}], "in_r²SCAN": {"bader_charge_without_and_with_the_hole_e": [-0.01, -0.28], "correction_for_the_hole's_images_already_included_eV": 0.0}}, {"line": "Ru 3d5/2", "atom": "Ru12", "which_is": "surface Ru bonded to 9 Ru, and to C of the species", "atoms_like_it_with_itself": 2, "bond_lengths_ang": {"Ru": "2.70 to 2.76", "species C": [2.05]}, "height_over_the_clean_face's_outermost_heavy_atom_ang": 0.2, "binding_energy_eV": {"r²SCAN": 279.66, "RPBE": 279.69, "PBEsol": 279.7}, "shifts": [{"from": "the substrate's own line", "eV": {"r²SCAN": -0.33, "RPBE": -0.31, "PBEsol": -0.29}, "initial-state_part_in_r²SCAN_eV": -0.31, "final-state_part_in_r²SCAN_eV": -0.02}], "in_r²SCAN": {"bader_charge_without_and_with_the_hole_e": [0.1, -0.19], "range_of_the_like_atoms'_initial-state_shifts_from_this_one_eV": [0.0, 0.06], "correction_for_the_hole's_images_already_included_eV": 0.0}}], "agreement_of_the_functionals": {"shifts_whose_sign_they_agree_on": 4, "shifts_whose_sign_they_disagree_on": 0, "their_mean_span": "0.03 eV, or 12% of the shifts' mean size"}, "clean_face's_top_atoms'_binding_energies_in_r²SCAN_eV": ["Ru bonded to 9 Ru, 0.0 Å deep: 279.65", "Ru bonded to 12 Ru, 2.0 Å deep: 280.16"], "structure": {"about": "In Å, with z along the outward normal. The atoms with lines are numbered, and the rest of the species and the slab's nearest atoms follow.", "cell_ang": [[10.788, 0.0, 0.0], [-5.394, 9.343, 0.0], [0.0, 0.0, 22.0]], "atoms": ["W1 0.00 0.00 0.00", "O2 -3.11 0.84 -0.06", "C3 -2.13 0.25 -0.50", "C4 0.00 -2.05 -0.43", "C5 -1.97 -5.91 -0.24", "O6 -2.02 -5.97 0.91", "C7 -0.76 -0.71 1.73", "O8 -1.21 -1.15 2.68", "Ru9 -0.53 1.30 -2.25", "Ru10 -3.30 1.24 -2.21", "Ru11 2.09 1.15 -2.18", "Ru12 -1.88 -1.08 -2.04", "C 1.86 0.09 0.83", "O 2.88 0.12 1.36", "O -0.15 -3.21 -0.08", "C -0.22 1.92 0.71", "O -0.39 2.95 1.17", "Ru -1.91 -5.81 -2.11", "Ru 0.85 -1.15 -2.21", "Ru -0.54 -3.48 -2.22", "Ru 0.81 2.00 -4.28", "Ru -4.61 2.00 -4.28", "Ru 2.15 -0.34 -4.28", "Ru -1.92 2.00 -4.31", "Ru -3.23 -0.36 -4.27", "Ru -0.56 -0.35 -4.29", "Ru 0.78 3.58 -2.24", "Ru -4.58 3.56 -2.25", "Ru -1.90 3.56 -2.26", "Ru 3.49 1.98 -4.29", "Ru -5.97 1.19 -2.24", "Ru 3.52 -1.13 -2.23", "Ru -4.61 -1.15 -2.23", "Ru -3.28 -3.45 -2.23", "Ru -1.91 -2.68 -4.29", "Ru -3.22 5.87 -2.26"]}, "run_times": ["the ground state of a slab in VASP, in PBEsol and then RPBE and then r²SCAN (77 atoms): 2,253 s on 16 vCPUs (AMD EPYC).", "a core hole of a slab in VASP, in PBEsol and then RPBE and then r²SCAN, 12 runs (77 atoms): 1,237 to 2,806 s each on 16 vCPUs (AMD EPYC, Intel Xeon)."]}